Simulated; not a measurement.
{"formula": "LaNi2SnP", "space_group": "P4/nmm", "property": "band gap", "method": {"name": "HSE06, without phonons or spin–orbit coupling", "program": "dft", "known_error": "In our tests HSE06 closed several narrow gaps, of up to 0.3 eV, and an optical one of 0.75 eV. A zero can also be false where the real crystal has a lower symmetry."}, "structure": {"origin_choice": 2, "cell": {"a": 4.3, "c": 9.787}, "sites": [["La", "2c", 0.25, 0.25, 0.2721], ["Ni", "2a", 0.75, 0.25, 0], ["Ni", "2c", 0.25, 0.25, 0.5875], ["Sn", "2c", 0.25, 0.25, 0.8634], ["P", "2b", 0.75, 0.25, 0.5]], "relaxed_in": "r²SCAN", "starting_structure": "a calculated one from the Open Quantum Materials Database"}, "values": {"band_gap_eV": 0.0, "band_gap_with_spin_orbit_eV": null}, "ground_state": {"method": "r²SCAN", "program": "dft", "energy_above_hull_meV_per_atom": 83, "band_gap_eV": 0.0, "band_gap_with_spin_orbit_eV": 0.0, "magnetic_order": "none"}, "notes_on_the_results": {"notes": ["HSE06 with spin–orbit coupling wasn't run, since so plain a metal would have no gap with it either."]}, "run_times": {"this_property": ["HSE06 single point with band energies (10 atoms, 147 k-points, bands at 10 k-points): 36 s on 16 vCPUs (AMD EPYC)."]}}